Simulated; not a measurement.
{"series": "O K edges: perfect cells of amorphous In–Zn oxide (In:Zn = 2:1)", "what_changes": "the cell, or the atom", "about": "These values are gathered from the members' own records, and the series may have further members that aren't given here. A pair of members is compared in the methods that have both. The methods disagree on it if two put it in opposite orders, each by more than any stated margin, and it's otherwise too close to tell if one is within that margin. Signs are counted likewise. A percentage is null where the mean size is within the margin. Agreement between methods doesn't show that they're right.", "quantities": [{"quantity": "the edge of an O drawn at random, in eV", "methods_and_checks": ["Plane-wave PAW DFT in VASP 6.6.1, with the potentials In_d, Ga_d_GW, Zn, O and H, at 450 eV, in a periodic amorphous cell of about 72 metal atoms, made self-consistent at the one k-point (¼, ¼, ¼). Each run begins with a rough one in PBEsol, which in a charged cell gives a BRMIX warning, as it starts from neutral atoms. Every run is a single point at a structure that r²SCAN relaxed in our DFT code, in a cell that a learned potential had quenched. The O K edge is the absorption of X-rays by one O's 1s electron, in the dipole approximation, as the mean of three polarisations. The cell is made self-consistent, without spin, with a whole 1s electron or half of one taken from that O and from the cell, in the meta-GGA r²SCAN or LAK. With that density held, the empty levels are found at four special k-points. A line's energy is its level, plus the cost in total energy of the whole hole in the same functional, plus one constant for each method, which puts crystalline ZnO's highest peak at 537.6 eV, the median of seven published spectra, which span 1.1 eV. Lines are Gaussians, 1 eV wide at half height, and there are no vibrations or excitations of a second electron. Everything is for 528 to 548 eV. The edge is where the cross-section first reaches 0.25 Mb, the mean energy is weighted by it, and a peak is a maximum that stands out by 3% of the highest. An initial-state shift is the depth of r²SCAN's 1s level with no hole, less the mean in the perfect cell. The O were drawn at random. In, Ga and Zn count as bonded to O within 2.65, 2.35 and 2.5 Å, and to H within 2.45, 2.2 and 2.25, and H to O within 1.3. At three sites in r²SCAN with a whole hole, a 3×3×3 mesh in place of the four k-points changed the cross-section by 1% on average, and moved the edge and peaks by at most 0.1 eV, though a faint peak can come or go. No larger cell was tried, and no second code has repeated a spectrum. Six measured peaks of crystalline β-Ga₂O₃, In₂O₃ and Mg(OH)₂ were compared with our nearest ones. On the scale that we had fixed beforehand, from the highest peaks of ZnO and MgO, r²SCAN's with a whole hole were 1.0 eV off on average, or 30% of the peaks' spacing, which misses our bar of 15%. That matched different peaks of MgO, so after seeing the spectra we set the scale here on ZnO alone. On it the miss is 0.5 eV (15%) with a whole hole in either functional, which is no fresh test. Half a hole does as well on the oxides, but gives no separate first peak in the hydroxide. The heights weren't checked, and we found no measured spectrum of a film like these or of a defect."], "members": [{"member": "cell 1, O 101 (In2Zn2)", "r²SCAN, whole hole": 531.78, "r²SCAN, half a hole": 531.62, "LAK, whole hole": 531.74}, {"member": "cell 1, O 136 (In2Zn2)", "r²SCAN, whole hole": 531.28, "r²SCAN, half a hole": 531.07, "LAK, whole hole": 531.24}, {"member": "cell 1, O 145 (In3Zn)", "r²SCAN, whole hole": 531.64, "r²SCAN, half a hole": 531.51, "LAK, whole hole": 531.61}, {"member": "cell 1, O 148 (In3Zn)", "r²SCAN, whole hole": 531.5, "r²SCAN, half a hole": 531.43, "LAK, whole hole": 531.37}, {"member": "cell 1, O 152 (In2Zn)", "r²SCAN, whole hole": 530.95, "r²SCAN, half a hole": 530.71, "LAK, whole hole": 530.82}, {"member": "cell 1, O 157 (In2Zn2)", "r²SCAN, whole hole": 531.51, "r²SCAN, half a hole": 531.45, "LAK, whole hole": 531.46}, {"member": "cell 1, O 165 (InZn3)", "r²SCAN, whole hole": 532.03, "r²SCAN, half a hole": 531.95, "LAK, whole hole": 531.94}, {"member": "cell 1, O 92 (In4)", "r²SCAN, whole hole": 531.66, "r²SCAN, half a hole": 531.49, "LAK, whole hole": 531.65}, {"member": "cell 2, O 107 (In3Zn)", "r²SCAN, whole hole": 531.52, "r²SCAN, half a hole": 531.3, "LAK, whole hole": 531.46}, {"member": "cell 2, O 133 (InZn3)", "r²SCAN, whole hole": 531.74, "r²SCAN, half a hole": 531.61, "LAK, whole hole": 531.71}, {"member": "cell 2, O 154 (In4)", "r²SCAN, whole hole": 531.81, "r²SCAN, half a hole": 531.69, "LAK, whole hole": 531.74}, {"member": "cell 2, O 162 (InZn3)", "r²SCAN, whole hole": 531.65, "r²SCAN, half a hole": 531.54, "LAK, whole hole": 531.58}, {"member": "cell 2, O 79 (In4)", "r²SCAN, whole hole": 531.38, "r²SCAN, half a hole": 531.22, "LAK, whole hole": 531.32}, {"member": "cell 2, O 81 (In3)", "r²SCAN, whole hole": 531.18, "r²SCAN, half a hole": 531.01, "LAK, whole hole": 531.14}, {"member": "cell 2, O 82 (In2Zn)", "r²SCAN, whole hole": 530.93, "r²SCAN, half a hole": 530.7, "LAK, whole hole": 530.91}, {"member": "cell 2, O 93 (In4)", "r²SCAN, whole hole": 531.51, "r²SCAN, half a hole": 531.34, "LAK, whole hole": 531.48}, {"member": "cell 3, O 105 (In4)", "r²SCAN, whole hole": 531.34, "r²SCAN, half a hole": 531.13, "LAK, whole hole": 531.29}, {"member": "cell 3, O 122 (In3Zn)", "r²SCAN, whole hole": 531.68, "r²SCAN, half a hole": 531.49, "LAK, whole hole": 531.64}, {"member": "cell 3, O 142 (In3Zn)", "r²SCAN, whole hole": 531.74, "r²SCAN, half a hole": 531.5, "LAK, whole hole": 531.71}, {"member": "cell 3, O 158 (In3Zn)", "r²SCAN, whole hole": 531.55, "r²SCAN, half a hole": 531.38, "LAK, whole hole": 531.47}, {"member": "cell 3, O 166 (In3Zn)", "r²SCAN, whole hole": 531.61, "r²SCAN, half a hole": 531.38, "LAK, whole hole": 531.58}, {"member": "cell 3, O 79 (In4)", "r²SCAN, whole hole": 531.34, "r²SCAN, half a hole": 531.17, "LAK, whole hole": 531.34}, {"member": "cell 3, O 80 (Zn4)", "r²SCAN, whole hole": 532.76, "r²SCAN, half a hole": 532.73, "LAK, whole hole": 532.61}, {"member": "cell 3, O 88 (In3)", "r²SCAN, whole hole": 531.25, "r²SCAN, half a hole": 531.15, "LAK, whole hole": 531.2}, {"member": "cell 4, O 109 (In4)", "r²SCAN, whole hole": 531.91, "r²SCAN, half a hole": 531.8, "LAK, whole hole": 531.88}, {"member": "cell 4, O 124 (In2Zn)", "r²SCAN, whole hole": 531.24, "r²SCAN, half a hole": 531.1, "LAK, whole hole": 531.21}, {"member": "cell 4, O 138 (In3Zn)", "r²SCAN, whole hole": 531.76, "r²SCAN, half a hole": 531.55, "LAK, whole hole": 531.73}, {"member": "cell 4, O 155 (In3)", "r²SCAN, whole hole": 531.1, "r²SCAN, half a hole": 531.0, "LAK, whole hole": 531.07}, {"member": "cell 4, O 157 (In2Zn2)", "r²SCAN, whole hole": 531.79, "r²SCAN, half a hole": 531.6, "LAK, whole hole": 531.76}, {"member": "cell 4, O 79 (In3Zn)", "r²SCAN, whole hole": 532.02, "r²SCAN, half a hole": 531.89, "LAK, whole hole": 531.95}, {"member": "cell 4, O 84 (In3Zn)", "r²SCAN, whole hole": 531.28, "r²SCAN, half a hole": 531.04, "LAK, whole hole": 531.23}, {"member": "cell 4, O 89 (In3)", "r²SCAN, whole hole": 531.59, "r²SCAN, half a hole": 531.41, "LAK, whole hole": 531.56}, {"member": "cell 5, O 102 (In2Zn2)", "r²SCAN, whole hole": 531.27, "r²SCAN, half a hole": 531.11, "LAK, whole hole": 531.16}, {"member": "cell 5, O 104 (In3Zn)", "r²SCAN, whole hole": 531.68, "r²SCAN, half a hole": 531.48, "LAK, whole hole": 531.67}, {"member": "cell 5, O 105 (In3)", "r²SCAN, whole hole": 531.56, "r²SCAN, half a hole": 531.36, "LAK, whole hole": 531.55}, {"member": "cell 5, O 109 (In2Zn2)", "r²SCAN, whole hole": 532.14, "r²SCAN, half a hole": 531.99, "LAK, whole hole": 532.12}, {"member": "cell 5, O 114 (In3Zn)", "r²SCAN, whole hole": 531.1, "r²SCAN, half a hole": 530.85, "LAK, whole hole": 531.05}, {"member": "cell 5, O 158 (In3Zn)", "r²SCAN, whole hole": 531.69, "r²SCAN, half a hole": 531.5, "LAK, whole hole": 531.68}, {"member": "cell 5, O 90 (In3Zn)", "r²SCAN, whole hole": 531.17, "r²SCAN, half a hole": 530.91, "LAK, whole hole": 531.12}, {"member": "cell 5, O 94 (In3Zn)", "r²SCAN, whole hole": 531.16, "r²SCAN, half a hole": 530.9, "LAK, whole hole": 531.12}, {"member": "cell 6, O 115 (In3Zn)", "r²SCAN, whole hole": 531.58, "r²SCAN, half a hole": 531.4, "LAK, whole hole": 531.56}, {"member": "cell 6, O 117 (In3Zn)", "r²SCAN, whole hole": 531.93, "r²SCAN, half a hole": 531.77, "LAK, whole hole": 531.92}, {"member": "cell 6, O 144 (In3Zn)", "r²SCAN, whole hole": 531.5, "r²SCAN, half a hole": 531.3, "LAK, whole hole": 531.49}, {"member": "cell 6, O 167 (In3Zn)", "r²SCAN, whole hole": 531.64, "r²SCAN, half a hole": 531.48, "LAK, whole hole": 531.64}, {"member": "cell 6, O 75 (In3Zn)", "r²SCAN, whole hole": 532.05, "r²SCAN, half a hole": 531.97, "LAK, whole hole": 532.02}, {"member": "cell 6, O 84 (In2Zn)", "r²SCAN, whole hole": 531.26, "r²SCAN, half a hole": 531.08, "LAK, whole hole": 531.19}, {"member": "cell 6, O 86 (In3Zn)", "r²SCAN, whole hole": 531.8, "r²SCAN, half a hole": 531.58, "LAK, whole hole": 531.76}, {"member": "cell 6, O 93 (In3Zn)", "r²SCAN, whole hole": 531.72, "r²SCAN, half a hole": 531.56, "LAK, whole hole": 531.71}, {"member": "cell 7, O 100 (In3)", "r²SCAN, whole hole": 530.81, "r²SCAN, half a hole": 530.74, "LAK, whole hole": 530.71}, {"member": "cell 7, O 114 (In4)", "r²SCAN, whole hole": 531.66, "r²SCAN, half a hole": 531.51, "LAK, whole hole": 531.61}, {"member": "cell 7, O 125 (In3)", "r²SCAN, whole hole": 531.3, "r²SCAN, half a hole": 531.08, "LAK, whole hole": 531.24}, {"member": "cell 7, O 136 (In2Zn2)", "r²SCAN, whole hole": 531.49, "r²SCAN, half a hole": 531.27, "LAK, whole hole": 531.42}, {"member": "cell 7, O 165 (In3)", "r²SCAN, whole hole": 531.36, "r²SCAN, half a hole": 531.21, "LAK, whole hole": 531.33}, {"member": "cell 7, O 75 (In2Zn2)", "r²SCAN, whole hole": 531.84, "r²SCAN, half a hole": 531.69, "LAK, whole hole": 531.76}, {"member": "cell 7, O 91 (In3Zn)", "r²SCAN, whole hole": 531.64, "r²SCAN, half a hole": 531.47, "LAK, whole hole": 531.54}, {"member": "cell 7, O 93 (In2Zn2)", "r²SCAN, whole hole": 531.67, "r²SCAN, half a hole": 531.5, "LAK, whole hole": 531.63}, {"member": "cell 8, O 122 (In3)", "r²SCAN, whole hole": 531.5, "r²SCAN, half a hole": 531.4, "LAK, whole hole": 531.44}, {"member": "cell 8, O 125 (In3Zn)", "r²SCAN, whole hole": 531.65, "r²SCAN, half a hole": 531.54, "LAK, whole hole": 531.62}, {"member": "cell 8, O 133 (In3Zn)", "r²SCAN, whole hole": 531.39, "r²SCAN, half a hole": 531.17, "LAK, whole hole": 531.3}, {"member": "cell 8, O 155 (In3Zn)", "r²SCAN, whole hole": 531.82, "r²SCAN, half a hole": 531.64, "LAK, whole hole": 531.79}, {"member": "cell 8, O 163 (In4)", "r²SCAN, whole hole": 531.48, "r²SCAN, half a hole": 531.29, "LAK, whole hole": 531.45}, {"member": "cell 8, O 165 (InZn3)", "r²SCAN, whole hole": 532.17, "r²SCAN, half a hole": 532.07, "LAK, whole hole": 532.12}, {"member": "cell 8, O 90 (InZn2)", "r²SCAN, whole hole": 531.28, "r²SCAN, half a hole": 531.11, "LAK, whole hole": 531.19}, {"member": "cell 8, O 97 (In3)", "r²SCAN, whole hole": 531.56, "r²SCAN, half a hole": 531.42, "LAK, whole hole": 531.54}], "agreement": {"margin": 0.1, "all methods": {"on_each_member's_sign": {"agree": 64, "disagree": 0}, "on_each_pair's_order": {"agree": 1504, "disagree": 1, "too_close_to_tell": 511}}, "r²SCAN, half a hole against r²SCAN, whole hole": {"on_each_member's_sign": {"agree": 64, "disagree": 0}, "on_each_pair's_order": {"agree": 1536, "disagree": 0, "too_close_to_tell": 480}, "mean_difference": -0.165, "mean_absolute_difference_as_percent_of_the_mean_size": 0.0, "mean_absolute_difference_in_changes_between_members_as_percent_of_their_mean_size": 16.6}, "LAK, whole hole against r²SCAN, whole hole": {"on_each_member's_sign": {"agree": 64, "disagree": 0}, "on_each_pair's_order": {"agree": 1584, "disagree": 0, "too_close_to_tell": 432}, "mean_difference": -0.0477, "mean_absolute_difference_as_percent_of_the_mean_size": 0.0, "mean_absolute_difference_in_changes_between_members_as_percent_of_their_mean_size": 9.8}}}, {"quantity": "the mean energy of an O drawn at random, in eV", "methods_and_checks": ["Plane-wave PAW DFT in VASP 6.6.1, with the potentials In_d, Ga_d_GW, Zn, O and H, at 450 eV, in a periodic amorphous cell of about 72 metal atoms, made self-consistent at the one k-point (¼, ¼, ¼). Each run begins with a rough one in PBEsol, which in a charged cell gives a BRMIX warning, as it starts from neutral atoms. Every run is a single point at a structure that r²SCAN relaxed in our DFT code, in a cell that a learned potential had quenched. The O K edge is the absorption of X-rays by one O's 1s electron, in the dipole approximation, as the mean of three polarisations. The cell is made self-consistent, without spin, with a whole 1s electron or half of one taken from that O and from the cell, in the meta-GGA r²SCAN or LAK. With that density held, the empty levels are found at four special k-points. A line's energy is its level, plus the cost in total energy of the whole hole in the same functional, plus one constant for each method, which puts crystalline ZnO's highest peak at 537.6 eV, the median of seven published spectra, which span 1.1 eV. Lines are Gaussians, 1 eV wide at half height, and there are no vibrations or excitations of a second electron. Everything is for 528 to 548 eV. The edge is where the cross-section first reaches 0.25 Mb, the mean energy is weighted by it, and a peak is a maximum that stands out by 3% of the highest. An initial-state shift is the depth of r²SCAN's 1s level with no hole, less the mean in the perfect cell. The O were drawn at random. In, Ga and Zn count as bonded to O within 2.65, 2.35 and 2.5 Å, and to H within 2.45, 2.2 and 2.25, and H to O within 1.3. At three sites in r²SCAN with a whole hole, a 3×3×3 mesh in place of the four k-points changed the cross-section by 1% on average, and moved the edge and peaks by at most 0.1 eV, though a faint peak can come or go. No larger cell was tried, and no second code has repeated a spectrum. Six measured peaks of crystalline β-Ga₂O₃, In₂O₃ and Mg(OH)₂ were compared with our nearest ones. On the scale that we had fixed beforehand, from the highest peaks of ZnO and MgO, r²SCAN's with a whole hole were 1.0 eV off on average, or 30% of the peaks' spacing, which misses our bar of 15%. That matched different peaks of MgO, so after seeing the spectra we set the scale here on ZnO alone. On it the miss is 0.5 eV (15%) with a whole hole in either functional, which is no fresh test. Half a hole does as well on the oxides, but gives no separate first peak in the hydroxide. The heights weren't checked, and we found no measured spectrum of a film like these or of a defect."], "members": [{"member": "cell 1, O 101 (In2Zn2)", "r²SCAN, whole hole": 538.11, "r²SCAN, half a hole": 538.3, "LAK, whole hole": 538.08}, {"member": "cell 1, O 136 (In2Zn2)", "r²SCAN, whole hole": 538.43, "r²SCAN, half a hole": 538.57, "LAK, whole hole": 538.4}, {"member": "cell 1, O 145 (In3Zn)", "r²SCAN, whole hole": 538.32, "r²SCAN, half a hole": 538.58, "LAK, whole hole": 538.32}, {"member": "cell 1, O 148 (In3Zn)", "r²SCAN, whole hole": 538.35, "r²SCAN, half a hole": 538.55, "LAK, whole hole": 538.3}, {"member": "cell 1, O 152 (In2Zn)", "r²SCAN, whole hole": 538.25, "r²SCAN, half a hole": 538.3, "LAK, whole hole": 538.19}, {"member": "cell 1, O 157 (In2Zn2)", "r²SCAN, whole hole": 538.47, "r²SCAN, half a hole": 538.71, "LAK, whole hole": 538.44}, {"member": "cell 1, O 165 (InZn3)", "r²SCAN, whole hole": 538.43, "r²SCAN, half a hole": 538.62, "LAK, whole hole": 538.35}, {"member": "cell 1, O 92 (In4)", "r²SCAN, whole hole": 538.07, "r²SCAN, half a hole": 538.17, "LAK, whole hole": 538.06}, {"member": "cell 2, O 107 (In3Zn)", "r²SCAN, whole hole": 538.31, "r²SCAN, half a hole": 538.42, "LAK, whole hole": 538.31}, {"member": "cell 2, O 133 (InZn3)", "r²SCAN, whole hole": 538.26, "r²SCAN, half a hole": 538.41, "LAK, whole hole": 538.21}, {"member": "cell 2, O 154 (In4)", "r²SCAN, whole hole": 538.35, "r²SCAN, half a hole": 538.39, "LAK, whole hole": 538.35}, {"member": "cell 2, O 162 (InZn3)", "r²SCAN, whole hole": 538.97, "r²SCAN, half a hole": 539.22, "LAK, whole hole": 538.92}, {"member": "cell 2, O 79 (In4)", "r²SCAN, whole hole": 537.73, "r²SCAN, half a hole": 537.74, "LAK, whole hole": 537.71}, {"member": "cell 2, O 81 (In3)", "r²SCAN, whole hole": 538.58, "r²SCAN, half a hole": 538.67, "LAK, whole hole": 538.56}, {"member": "cell 2, O 82 (In2Zn)", "r²SCAN, whole hole": 538.6, "r²SCAN, half a hole": 538.66, "LAK, whole hole": 538.58}, {"member": "cell 2, O 93 (In4)", "r²SCAN, whole hole": 538.29, "r²SCAN, half a hole": 538.39, "LAK, whole hole": 538.3}, {"member": "cell 3, O 105 (In4)", "r²SCAN, whole hole": 538.46, "r²SCAN, half a hole": 538.51, "LAK, whole hole": 538.46}, {"member": "cell 3, O 122 (In3Zn)", "r²SCAN, whole hole": 538.36, "r²SCAN, half a hole": 538.55, "LAK, whole hole": 538.33}, {"member": "cell 3, O 142 (In3Zn)", "r²SCAN, whole hole": 538.36, "r²SCAN, half a hole": 538.52, "LAK, whole hole": 538.32}, {"member": "cell 3, O 158 (In3Zn)", "r²SCAN, whole hole": 538.47, "r²SCAN, half a hole": 538.48, "LAK, whole hole": 538.43}, {"member": "cell 3, O 166 (In3Zn)", "r²SCAN, whole hole": 538.28, "r²SCAN, half a hole": 538.41, "LAK, whole hole": 538.26}, {"member": "cell 3, O 79 (In4)", "r²SCAN, whole hole": 538.29, "r²SCAN, half a hole": 538.34, "LAK, whole hole": 538.29}, {"member": "cell 3, O 80 (Zn4)", "r²SCAN, whole hole": 538.67, "r²SCAN, half a hole": 538.98, "LAK, whole hole": 538.59}, {"member": "cell 3, O 88 (In3)", "r²SCAN, whole hole": 538.39, "r²SCAN, half a hole": 538.44, "LAK, whole hole": 538.37}, {"member": "cell 4, O 109 (In4)", "r²SCAN, whole hole": 538.45, "r²SCAN, half a hole": 538.61, "LAK, whole hole": 538.46}, {"member": "cell 4, O 124 (In2Zn)", "r²SCAN, whole hole": 538.41, "r²SCAN, half a hole": 538.58, "LAK, whole hole": 538.4}, {"member": "cell 4, O 138 (In3Zn)", "r²SCAN, whole hole": 537.98, "r²SCAN, half a hole": 538.09, "LAK, whole hole": 537.94}, {"member": "cell 4, O 155 (In3)", "r²SCAN, whole hole": 538.22, "r²SCAN, half a hole": 538.31, "LAK, whole hole": 538.16}, {"member": "cell 4, O 157 (In2Zn2)", "r²SCAN, whole hole": 538.82, "r²SCAN, half a hole": 538.98, "LAK, whole hole": 538.8}, {"member": "cell 4, O 79 (In3Zn)", "r²SCAN, whole hole": 538.23, "r²SCAN, half a hole": 538.42, "LAK, whole hole": 538.2}, {"member": "cell 4, O 84 (In3Zn)", "r²SCAN, whole hole": 538.01, "r²SCAN, half a hole": 538.09, "LAK, whole hole": 538.0}, {"member": "cell 4, O 89 (In3)", "r²SCAN, whole hole": 538.1, "r²SCAN, half a hole": 538.15, "LAK, whole hole": 538.08}, {"member": "cell 5, O 102 (In2Zn2)", "r²SCAN, whole hole": 538.58, "r²SCAN, half a hole": 538.77, "LAK, whole hole": 538.56}, {"member": "cell 5, O 104 (In3Zn)", "r²SCAN, whole hole": 537.91, "r²SCAN, half a hole": 538.06, "LAK, whole hole": 537.91}, {"member": "cell 5, O 105 (In3)", "r²SCAN, whole hole": 538.06, "r²SCAN, half a hole": 538.07, "LAK, whole hole": 538.07}, {"member": "cell 5, O 109 (In2Zn2)", "r²SCAN, whole hole": 538.54, "r²SCAN, half a hole": 538.75, "LAK, whole hole": 538.52}, {"member": "cell 5, O 114 (In3Zn)", "r²SCAN, whole hole": 538.09, "r²SCAN, half a hole": 538.14, "LAK, whole hole": 538.08}, {"member": "cell 5, O 158 (In3Zn)", "r²SCAN, whole hole": 538.41, "r²SCAN, half a hole": 538.55, "LAK, whole hole": 538.4}, {"member": "cell 5, O 90 (In3Zn)", "r²SCAN, whole hole": 538.19, "r²SCAN, half a hole": 538.21, "LAK, whole hole": 538.19}, {"member": "cell 5, O 94 (In3Zn)", "r²SCAN, whole hole": 537.97, "r²SCAN, half a hole": 538.05, "LAK, whole hole": 537.97}, {"member": "cell 6, O 115 (In3Zn)", "r²SCAN, whole hole": 538.14, "r²SCAN, half a hole": 538.26, "LAK, whole hole": 538.12}, {"member": "cell 6, O 117 (In3Zn)", "r²SCAN, whole hole": 538.55, "r²SCAN, half a hole": 538.78, "LAK, whole hole": 538.55}, {"member": "cell 6, O 144 (In3Zn)", "r²SCAN, whole hole": 538.2, "r²SCAN, half a hole": 538.33, "LAK, whole hole": 538.2}, {"member": "cell 6, O 167 (In3Zn)", "r²SCAN, whole hole": 538.14, "r²SCAN, half a hole": 538.25, "LAK, whole hole": 538.15}, {"member": "cell 6, O 75 (In3Zn)", "r²SCAN, whole hole": 538.18, "r²SCAN, half a hole": 538.4, "LAK, whole hole": 538.14}, {"member": "cell 6, O 84 (In2Zn)", "r²SCAN, whole hole": 538.61, "r²SCAN, half a hole": 538.63, "LAK, whole hole": 538.56}, {"member": "cell 6, O 86 (In3Zn)", "r²SCAN, whole hole": 538.44, "r²SCAN, half a hole": 538.69, "LAK, whole hole": 538.44}, {"member": "cell 6, O 93 (In3Zn)", "r²SCAN, whole hole": 538.2, "r²SCAN, half a hole": 538.34, "LAK, whole hole": 538.18}, {"member": "cell 7, O 100 (In3)", "r²SCAN, whole hole": 538.31, "r²SCAN, half a hole": 538.47, "LAK, whole hole": 538.27}, {"member": "cell 7, O 114 (In4)", "r²SCAN, whole hole": 538.39, "r²SCAN, half a hole": 538.42, "LAK, whole hole": 538.37}, {"member": "cell 7, O 125 (In3)", "r²SCAN, whole hole": 538.16, "r²SCAN, half a hole": 538.21, "LAK, whole hole": 538.12}, {"member": "cell 7, O 136 (In2Zn2)", "r²SCAN, whole hole": 538.22, "r²SCAN, half a hole": 538.33, "LAK, whole hole": 538.17}, {"member": "cell 7, O 165 (In3)", "r²SCAN, whole hole": 538.3, "r²SCAN, half a hole": 538.37, "LAK, whole hole": 538.29}, {"member": "cell 7, O 75 (In2Zn2)", "r²SCAN, whole hole": 538.48, "r²SCAN, half a hole": 538.66, "LAK, whole hole": 538.43}, {"member": "cell 7, O 91 (In3Zn)", "r²SCAN, whole hole": 538.18, "r²SCAN, half a hole": 538.25, "LAK, whole hole": 538.14}, {"member": "cell 7, O 93 (In2Zn2)", "r²SCAN, whole hole": 538.2, "r²SCAN, half a hole": 538.3, "LAK, whole hole": 538.15}, {"member": "cell 8, O 122 (In3)", "r²SCAN, whole hole": 538.02, "r²SCAN, half a hole": 538.09, "LAK, whole hole": 538.0}, {"member": "cell 8, O 125 (In3Zn)", "r²SCAN, whole hole": 538.44, "r²SCAN, half a hole": 538.65, "LAK, whole hole": 538.44}, {"member": "cell 8, O 133 (In3Zn)", "r²SCAN, whole hole": 538.47, "r²SCAN, half a hole": 538.64, "LAK, whole hole": 538.45}, {"member": "cell 8, O 155 (In3Zn)", "r²SCAN, whole hole": 538.12, "r²SCAN, half a hole": 538.32, "LAK, whole hole": 538.08}, {"member": "cell 8, O 163 (In4)", "r²SCAN, whole hole": 538.35, "r²SCAN, half a hole": 538.46, "LAK, whole hole": 538.35}, {"member": "cell 8, O 165 (InZn3)", "r²SCAN, whole hole": 538.4, "r²SCAN, half a hole": 538.6, "LAK, whole hole": 538.33}, {"member": "cell 8, O 90 (InZn2)", "r²SCAN, whole hole": 538.64, "r²SCAN, half a hole": 538.82, "LAK, whole hole": 538.55}, {"member": "cell 8, O 97 (In3)", "r²SCAN, whole hole": 538.26, "r²SCAN, half a hole": 538.47, "LAK, whole hole": 538.24}], "agreement": {"margin": 0.1, "all methods": {"on_each_member's_sign": {"agree": 64, "disagree": 0}, "on_each_pair's_order": {"agree": 1288, "disagree": 2, "too_close_to_tell": 726}}, "r²SCAN, half a hole against r²SCAN, whole hole": {"on_each_member's_sign": {"agree": 64, "disagree": 0}, "on_each_pair's_order": {"agree": 1342, "disagree": 0, "too_close_to_tell": 674}, "mean_difference": 0.13, "mean_absolute_difference_as_percent_of_the_mean_size": 0.0, "mean_absolute_difference_in_changes_between_members_as_percent_of_their_mean_size": 34.3}, "LAK, whole hole against r²SCAN, whole hole": {"on_each_member's_sign": {"agree": 64, "disagree": 0}, "on_each_pair's_order": {"agree": 1411, "disagree": 0, "too_close_to_tell": 605}, "mean_difference": -0.0247, "mean_absolute_difference_as_percent_of_the_mean_size": 0.0, "mean_absolute_difference_in_changes_between_members_as_percent_of_their_mean_size": 10.9}}}]}